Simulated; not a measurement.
{"formula": "Fe11Si5", "space_group": "Pm-3m", "property": "vacancy", "of": {"defect": "Si vacancy", "site": ["Si", "1a", 0, 0, 0], "charge": 0}, "method": {"name": "r²SCAN supercell, relaxed in a fixed cell", "program": "dft", "known_error": "In 25 pure metals the vacancy's energy was 0.3 eV from the measured one on average and up to 1.1 eV off; no alloy or metallic compound was checked, and of magnetic compounds only two oxides, whose O vacancies were 0.3 and 0.9 eV too high."}, "notes": ["Those differ slightly, which adds to the error of any difference between the runs, and can by itself fail a check.", "It is in a ferromagnetic supercell of 64 atoms that repeats every 9.6 Å.", "In the compound the chemical potential of Si is at most its element's, and wherever it is lower, the vacancy costs less by as much.", "An element's sites are numbered in the order in which the structure lists them.", "The remaining notes are on the crystal's structure and ground state.", "r²SCAN puts the magnetic metals Cr, Fe and Co too low in energy beside many of their compounds, so one that has been made can seem unstable, most of all where that element is among its competing phases.", "r²SCAN can give a metal moments that are too large, or that the real one lacks, and can choose the wrong order."], "caution": "The crystal's structure or ground state is in some doubt; see the notes after the results.", "values": {"formation_energy_with_its_atom_put_in_its_element_eV": 0.18, "the_same_with_no_atom_moved_eV": 0.88, "element_as": "Si (space group Fd-3m)", "change_of_net_moment_muB": 5.8}, "structure": {"cell": {"a": 5.536}, "sites": [["Fe", "3c", 0, 0.5, 0.5], ["Fe", "8g", 0.2471, 0.2471, 0.2471], ["Si", "1a", 0, 0, 0], ["Si", "1b", 0.5, 0.5, 0.5], ["Si", "3d", 0.5, 0, 0]], "relaxed_in": "r²SCAN", "starting_structure": "a calculated one from the Materials Project"}, "ground_state": {"method": "r²SCAN", "program": "dft", "energy_above_hull_meV_per_atom": 64, "magnetic_order": "ferromagnetic", "kind_of_order_is_decided_in_this_method": false}, "notes_on_the_results": {"notes": ["Of the sites that DFT relaxed, the cheapest is Si1.", "Relaxing moves the nearest atoms: 8 Fe by 0.13 Å inwards on average; 6 Si by 0.11 Å outwards on average.", "A learned potential (PET-OMat) gave DFT its first guess. It also pushed the atoms around this vacancy to look for other minima, and the lowest that it reached in that way led DFT to a higher form. Also relaxed: Si1 from a pushed guess, 0.27 eV higher (its largest move is Fe's 2.29 Å and its shortest new contact is Fe–Fe at 2.42 Å). That comparison is only on the relaxation's coarser k-points. Further sites were relaxed only with that potential, which puts Si2 higher, though it can misrank them, but can't rule out Si3.", "The remaining notes are on the crystal's structure and ground state.", "The magnetic order is undecided, since the lowest states are too close to rank with confidence."]}, "run_times": {"this_property": ["The learned potential PET-OMat, relaxations of a supercell with a vacancy (63 atoms, 3 defect positions): 30 s on 16 vCPUs (Intel Xeon).", "r²SCAN relaxation in a fixed cell, 2 runs (63 atoms, 3×3×3 k-mesh, spin-polarised): 46 s (5 steps) and 4.9 min (9 steps) on 16 vCPUs (AMD EPYC).", "r²SCAN single point, 2 runs (16 atoms, spin-polarised): 13 s (108 k-points) and 50 s (864 k-points) on 4 vCPUs (Intel Xeon).", "r²SCAN single point (63 atoms, 6×6×6 k-mesh, spin-polarised): 96 s on 16 vCPUs (AMD EPYC).", "r²SCAN single point (63 atoms, 3×3×3 k-mesh, spin-polarised): 4.7 min on 4 vCPUs (Intel Xeon 6975P-C).", "r²SCAN relaxation in a fixed cell (64 atoms, 3×3×3 k-mesh, spin-polarised, 4 steps): 3.6 min on 16 vCPUs (AMD EPYC).", "Together these used 3.4 vCPU-hours.", "Its runs, timed or not, include those on the perfect crystal, but not any shared ones behind its element's energy."]}}